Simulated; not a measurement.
{"material": "monolayer ZrSe₃ on 1T-TaSe₂", "family": "contacts to monolayer semiconductors", "design": {"channel": "ZrSe3", "contact": "1T-TaSe2", "face": null}, "system": "monolayer ZrSe₃ on 1T-TaSe₂", "channel": "ZrSe₃", "contact": "1T-TaSe₂", "contact_structure": "1T", "contact_face": "(0001)", "method": "One unstrained sheet on a slab of the contact, relaxed in r²SCAN+rVV10 by our DFT code, with 0.1 eV of Gaussian smearing, from a structure that the learned potential PET-MAD had chosen and relaxed. The Fermi level and the electrostatic potential are from r²SCAN+rVV10 single points in our DFT code. The work of separation is from r²SCAN+rVV10 single points on the whole and its two parts, in our DFT code. The free sheet's HSE06 band edges, from our DFT code, with corrections for spin–orbit coupling and the k-mesh from r²SCAN+rVV10 in VASP 6.6.1 (our patched build), are placed by the electrostatic potential at the sheet's innermost atoms. The values are the cells' weighted mean. The contact's top face has distorted and its underside hasn't, so the change in the vacuum level is counted from that top face, with the sheet removed and the contact's atoms left in place. That face's work function is from a single point on each bare slab, in r²SCAN+rVV10 in our DFT code, and wasn't checked against experiment.", "check_against_measurements": {"summary": "Against published spectra of 18 monolayers on clean conductors (such as those of Bruix et al.), hole barriers were 0.20 eV off (root mean square, and 0.64 at worst), and the change from one channel to another 0.13 eV off, while three monolayer transistors' electron barriers (Xing et al. and Liu et al.) were 0.16 to 0.63 eV under the calculated ones. The change from one contact to another is much less sure: in those spectra it was 0.23 eV off, no better than predicting no change (0.20), and in devices, mostly of thicker flakes that were calculated as one sheet, it was 0.34 eV off against 0.42, a gain that rests on one laboratory's series, with only 5 of 14 large calculated changes measured at half their size or more. One more measured contact gave no result, as its relaxation didn't settle. A later comparison, with one spectrum each of MoSSe, WSSe, PtTe₂, phosphorene, arsenene and PbI₂ (such as that of Sakano et al.), was worse: their hole barriers were 0.38 eV off (0.73 for phosphorene), and a change of channel 0.41 eV, against 0.73 for predicting none. Beyond those, only the dichalcogenides of Mo and W, PtSe₂, InSe and GaSe were compared. The other properties, the metallic compounds and most of the other contacts weren't.", "properties": {"electron barrier": {"bar": "missed, with an error of 0.23 eV in a change of contact in spectra, against 0.20 for predicting no change, though it met the bar in devices and, over all the spectra, for a change of channel", "least_change_taken_as_resolved": "0.45 eV"}, "hole barrier": {"bar": "missed, with an error of 0.23 eV in a change of contact in spectra, against 0.20 for predicting no change, though it met the bar in devices and, over all the spectra, for a change of channel", "least_change_taken_as_resolved": "0.45 eV"}}, "failed": {"a barrier's change between two contacts, against spectra": "an error in a change of 0.23 eV, against a bar of 0.40 and 0.20 for predicting no change, though it beat that against devices"}}, "limits": "This is an ideal, clean and static contact to an undoped sheet, unlike a metal that is evaporated straight onto one. The free sheet's edges are moved rigidly, which leaves out the contact's screening of the gap and the mixing of their states. Barriers read from transistors can be far lower. Only pure Fe, Co and Ni have spin, and no charge density wave is looked for, though a contact's free top layer can relax into one. The sheet can shift one thin slab's work function by up to about 0.3 eV.", "definitions": "The electron barrier is the sheet's conduction edge less the Fermi level, and the hole barrier the Fermi level less its valence edge. The spacing is between the two facing planes of atoms. The work of separation parts the two without letting either relax.", "free_sheet": {"structure": "ZrSe₃ type", "lattice_A": [3.761, 5.448], "ionisation_energy_eV": 5.752, "electron_affinity_eV": 4.528}, "values": {"electron_barrier_eV": 0.582, "hole_barrier_eV": 0.642, "work_function_of_slab_underside_eV": 4.835, "work_function_of_bare_top_face_eV": 5.19, "vacuum_level_change_on_adding_sheet_eV": -0.077, "rigid_work_of_separation_J_per_m2": 0.286, "spacing_between_outer_planes_A": 3.43}, "cells": [{"contact_thickness": "2 layers", "contact_strains": [0.0322, 0.0059], "area_A2": 163.93, "weight": 0.404, "values": {"electron_barrier_eV": 0.521, "hole_barrier_eV": 0.703, "work_function_of_slab_underside_eV": 4.852, "work_function_of_bare_top_face_eV": 5.133, "vacuum_level_change_on_adding_sheet_eV": -0.082, "rigid_work_of_separation_J_per_m2": 0.281, "spacing_between_outer_planes_A": 3.424}, "largest_force_eV_per_A": 0.037, "structure_from_learned_potential": {"cell_A": [[7.522, 5.448, 0.0], [-7.522, 16.345, 0.0], [0.0, 0.0, 33.401]], "symbols": ["Zr", "Zr", "Se", "Se", "Se", "Se", "Se", "Se", "Zr", "Zr", "Se", "Se", "Se", "Se", "Se", "Se", "Zr", "Zr", "Se", "Se", "Se", "Se", "Se", "Se", "Zr", "Zr", "Se", "Se", "Se", "Se", "Se", "Se", "Zr", "Zr", "Se", "Se", "Se", "Se", "Se", "Se", "Zr", "Zr", "Se", "Se", "Se", "Se", "Se", "Se", "Zr", "Zr", "Se", "Se", "Se", "Se", "Se", "Se", "Zr", "Zr", "Se", "Se", "Se", "Se", "Se", "Se", "Se", "Se", "Se", "Se", "Se", "Se", "Se", "Se", "Se", "Se", "Se", "Se", "Se", "Se", "Se", "Ta", "Ta", "Ta", "Ta", "Ta", "Ta", "Ta", "Ta", "Ta", "Ta", "Ta", "Ta", "Ta", "Ta", "Ta", "Se", "Se", "Se", "Se", "Se", "Se", "Se", "Se", "Se", "Se", "Se", "Se", "Se", "Se", "Se", "Se", "Se", "Se", "Se", "Se", "Se", "Se", "Se", "Se", "Se", "Se", "Se", "Se", "Se", "Se", "Ta", "Ta", "Ta", "Ta", "Ta", "Ta", "Ta", "Ta", "Ta", "Ta", "Ta", "Ta", "Ta", "Ta", "Ta", "Se", "Se", "Se", "Se", "Se", "Se", "Se", "Se", "Se", "Se", "Se", "Se", "Se", "Se", "Se"], "positions_A": [[-5.179, 30.63, 24.751], [-3.3, 33.356, 21.788], [-5.201, 32.189, 20.143], [-3.297, 31.79, 26.393], [-5.16, 34.529, 20.155], [-3.303, 34.898, 26.378], [-5.181, 33.355, 23.764], [-3.302, 36.08, 22.766], [-5.186, 36.079, 24.756], [-3.305, 38.798, 21.786], [-5.204, 37.622, 20.137], [-3.306, 37.242, 26.4], [-5.169, 39.963, 20.147], [-3.311, 40.348, 26.366], [-5.19, 38.798, 23.756], [-3.303, 41.525, 22.75], [-1.428, 19.734, 24.748], [0.448, 22.455, 21.773], [-1.436, 21.286, 20.11], [0.449, 20.899, 26.395], [-1.42, 23.626, 20.124], [0.453, 24.002, 26.358], [-1.429, 22.454, 23.746], [0.456, 25.182, 22.741], [-1.425, 25.181, 24.731], [0.449, 27.908, 21.76], [-1.428, 26.75, 20.093], [0.451, 26.346, 26.38], [-1.427, 29.09, 20.127], [0.465, 29.446, 26.358], [-1.423, 27.905, 23.742], [0.458, 30.635, 22.743], [-1.418, 30.63, 24.741], [0.462, 33.36, 21.776], [-1.431, 32.203, 20.122], [0.462, 31.79, 26.385], [-1.409, 34.543, 20.155], [0.464, 34.895, 26.374], [-1.415, 33.355, 23.758], [0.459, 36.082, 22.763], [-1.421, 36.078, 24.757], [0.457, 38.804, 21.789], [-1.441, 37.635, 20.136], [0.461, 37.239, 26.4], [-1.403, 39.977, 20.15], [0.452, 40.348, 26.374], [-1.424, 38.8, 23.764], [0.458, 41.527, 22.76], [2.334, 25.182, 24.736], [4.214, 27.904, 21.764], [2.326, 26.74, 20.113], [4.209, 26.348, 26.386], [2.336, 29.077, 20.127], [4.22, 29.448, 26.354], [2.334, 27.904, 23.738], [4.219, 30.632, 22.738], [2.34, 30.629, 24.731], [4.22, 33.357, 21.764], [2.335, 32.206, 20.103], [4.217, 31.791, 26.379], [2.348, 34.546, 20.144], [4.228, 34.894, 26.366], [2.345, 33.355, 23.749], [4.221, 36.083, 22.755], [3.9, 5.759, 16.846], [1.956, 2.967, 16.745], [-0.092, 0.069, 16.571], [2.324, 9.015, 16.607], [0.505, 6.103, 16.785], [-1.531, 3.211, 16.501], [1.032, 12.398, 16.656], [-1.062, 9.326, 16.607], [-3.02, 6.466, 16.519], [-0.45, 15.537, 16.572], [-2.655, 12.714, 16.627], [-4.528, 9.853, 16.579], [-2.158, 18.795, 16.558], [-4.16, 16.015, 16.606], [-6.179, 13.218, 16.659], [2.339, 6.805, 15.038], [0.571, 4.254, 14.987], [5.488, 6.464, 15.051], [0.55, 10.511, 15.07], [-0.92, 7.115, 14.983], [4.16, 9.619, 15.102], [-0.765, 13.265, 15.056], [-2.55, 10.677, 15.01], [2.991, 13.323, 14.953], [-2.206, 16.431, 15.098], [-4.34, 13.972, 14.972], [1.488, 16.761, 15.026], [3.713, 3.895, 15.021], [-5.728, 17.55, 14.964], [-0.497, 19.883, 15.067], [2.188, 4.964, 13.2], [0.042, 2.113, 13.487], [5.576, 4.599, 13.293], [0.71, 8.264, 13.507], [-1.368, 5.215, 13.463], [4.092, 7.807, 13.343], [-0.865, 11.493, 13.217], [-2.717, 8.556, 13.418], [2.644, 11.137, 13.54], [-2.354, 14.641, 13.382], [-4.288, 11.901, 13.36], [1.166, 14.446, 13.578], [-3.792, 18.027, 13.504], [-5.972, 15.23, 13.504], [-0.403, 17.663, 13.548], [4.012, 5.812, 10.199], [2.006, 2.906, 10.199], [0.0, 0.0, 10.199], [2.507, 9.08, 10.199], [0.501, 6.175, 10.199], [-1.504, 3.269, 10.199], [1.003, 12.349, 10.199], [-1.003, 9.444, 10.199], [-3.009, 6.538, 10.199], [-0.501, 15.618, 10.199], [-2.507, 12.713, 10.199], [-4.513, 9.807, 10.199], [-2.006, 18.887, 10.199], [-4.012, 15.982, 10.199], [-6.018, 13.076, 10.199], [2.34, 7.022, 8.599], [0.334, 4.116, 8.599], [5.851, 6.659, 8.599], [0.836, 10.291, 8.599], [-1.17, 7.385, 8.599], [4.346, 9.928, 8.599], [-0.669, 13.56, 8.599], [-2.674, 10.654, 8.599], [2.842, 13.197, 8.599], [-2.173, 16.829, 8.599], [-4.179, 13.923, 8.599], [1.337, 16.466, 8.599], [3.845, 3.753, 8.599], [-5.683, 17.192, 8.599], [-0.167, 19.735, 8.599], [2.173, 4.964, 7.0], [0.167, 2.058, 7.0], [5.683, 4.601, 7.0], [0.669, 8.233, 7.0], [-1.337, 5.327, 7.0], [4.179, 7.87, 7.0], [-0.836, 11.502, 7.0], [-2.842, 8.596, 7.0], [2.674, 11.139, 7.0], [-2.34, 14.771, 7.0], [-4.346, 11.865, 7.0], [1.17, 14.408, 7.0], [-3.845, 18.04, 7.0], [-5.851, 15.134, 7.0], [-0.334, 17.677, 7.0]]}, "structure_after_dft": {"cell_A": [[7.522, 5.448, 0.0], [-7.522, 16.345, 0.0], [0.0, 0.0, 33.401]], "symbols": ["Zr", "Zr", "Se", "Se", "Se", "Se", "Se", "Se", "Zr", "Zr", "Se", "Se", "Se", "Se", "Se", "Se", "Zr", "Zr", "Se", "Se", "Se", "Se", "Se", "Se", "Zr", "Zr", "Se", "Se", "Se", "Se", "Se", "Se", "Zr", "Zr", "Se", "Se", "Se", "Se", "Se", "Se", "Zr", "Zr", "Se", "Se", "Se", "Se", "Se", "Se", "Zr", "Zr", "Se", "Se", "Se", "Se", "Se", "Se", "Zr", "Zr", "Se", "Se", "Se", "Se", "Se", "Se", "Se", "Se", "Se", "Se", "Se", "Se", "Se", "Se", "Se", "Se", "Se", "Se", "Se", "Se", "Se", "Ta", "Ta", "Ta", "Ta", "Ta", "Ta", "Ta", "Ta", "Ta", "Ta", "Ta", "Ta", "Ta", "Ta", "Ta", "Se", "Se", "Se", "Se", "Se", "Se", "Se", "Se", "Se", "Se", "Se", "Se", "Se", "Se", "Se", "Se", "Se", "Se", "Se", "Se", "Se", "Se", "Se", "Se", "Se", "Se", "Se", "Se", "Se", "Se", "Ta", "Ta", "Ta", "Ta", "Ta", "Ta", "Ta", "Ta", "Ta", "Ta", "Ta", "Ta", "Ta", "Ta", "Ta", "Se", "Se", "Se", "Se", "Se", "Se", "Se", "Se", "Se", "Se", "Se", "Se", "Se", "Se", "Se"], "positions_A": [[-5.176, 30.626, 24.636], [-3.299, 33.356, 21.704], [-5.216, 32.182, 20.087], [-3.29, 31.798, 26.259], [-5.15, 34.532, 20.082], [-3.304, 34.902, 26.277], [-5.18, 33.353, 23.687], [-3.303, 36.075, 22.666], [-5.187, 36.077, 24.647], [-3.306, 38.793, 21.701], [-5.206, 37.606, 20.067], [-3.303, 37.25, 26.277], [-5.158, 39.955, 20.065], [-3.315, 40.355, 26.258], [-5.194, 38.797, 23.674], [-3.303, 41.521, 22.642], [-1.429, 19.733, 24.635], [0.452, 22.446, 21.68], [-1.44, 21.264, 20.039], [0.448, 20.909, 26.271], [-1.408, 23.612, 20.028], [0.452, 24.009, 26.246], [-1.43, 22.453, 23.658], [0.456, 25.177, 22.626], [-1.425, 25.18, 24.608], [0.456, 27.906, 21.662], [-1.431, 26.74, 20.01], [0.448, 26.357, 26.243], [-1.409, 29.088, 20.028], [0.47, 29.451, 26.245], [-1.42, 27.905, 23.648], [0.46, 30.631, 22.627], [-1.414, 30.627, 24.62], [0.468, 33.359, 21.682], [-1.447, 32.192, 20.061], [0.467, 31.799, 26.246], [-1.396, 34.542, 20.063], [0.468, 34.898, 26.271], [-1.41, 33.355, 23.674], [0.459, 36.078, 22.66], [-1.42, 36.075, 24.648], [0.455, 38.802, 21.708], [-1.452, 37.614, 20.084], [0.468, 37.246, 26.273], [-1.394, 39.961, 20.064], [0.449, 40.354, 26.272], [-1.427, 38.799, 23.687], [0.456, 41.522, 22.657], [2.332, 25.181, 24.618], [4.217, 27.898, 21.667], [2.322, 26.722, 20.043], [4.205, 26.358, 26.257], [2.352, 29.071, 20.027], [4.222, 29.454, 26.24], [2.335, 27.903, 23.648], [4.22, 30.628, 22.618], [2.343, 30.627, 24.608], [4.226, 33.355, 21.662], [2.322, 32.201, 20.02], [4.218, 31.802, 26.24], [2.362, 34.55, 20.058], [4.234, 34.898, 26.258], [2.35, 33.353, 23.657], [4.222, 36.078, 22.644], [3.951, 5.799, 16.87], [1.973, 2.959, 16.709], [-0.059, 0.046, 16.564], [2.352, 9.023, 16.532], [0.51, 6.132, 16.768], [-1.482, 3.217, 16.514], [0.98, 12.375, 16.687], [-1.079, 9.37, 16.591], [-3.024, 6.45, 16.53], [-0.42, 15.552, 16.608], [-2.592, 12.705, 16.644], [-4.513, 9.781, 16.63], [-2.149, 18.837, 16.545], [-4.088, 16.006, 16.576], [-6.118, 13.185, 16.648], [2.396, 6.738, 15.011], [0.56, 4.267, 14.972], [5.54, 6.491, 15.047], [0.541, 10.538, 15.029], [-0.945, 7.202, 15.003], [4.245, 9.65, 15.109], [-0.769, 13.364, 15.025], [-2.689, 10.669, 14.993], [2.862, 13.188, 14.976], [-2.105, 16.475, 15.069], [-4.232, 13.924, 14.992], [1.585, 16.685, 15.071], [3.689, 4.003, 15.005], [-5.726, 17.495, 14.945], [-0.457, 19.829, 15.052], [2.157, 4.953, 13.153], [0.05, 2.106, 13.481], [5.607, 4.596, 13.302], [0.709, 8.253, 13.5], [-1.37, 5.263, 13.462], [4.108, 7.816, 13.341], [-0.912, 11.526, 13.246], [-2.789, 8.549, 13.456], [2.624, 11.113, 13.497], [-2.336, 14.687, 13.339], [-4.299, 11.911, 13.309], [1.167, 14.461, 13.56], [-3.792, 18.059, 13.518], [-5.912, 15.204, 13.527], [-0.329, 17.667, 13.535], [4.012, 5.812, 10.359], [2.006, 2.906, 10.359], [0.0, 0.0, 10.359], [2.507, 9.08, 10.359], [0.501, 6.175, 10.359], [-1.504, 3.269, 10.359], [1.003, 12.349, 10.359], [-1.003, 9.444, 10.359], [-3.009, 6.538, 10.359], [-0.501, 15.618, 10.359], [-2.507, 12.713, 10.359], [-4.513, 9.807, 10.359], [-2.006, 18.887, 10.359], [-4.012, 15.982, 10.359], [-6.018, 13.076, 10.359], [2.34, 7.022, 8.757], [0.334, 4.116, 8.757], [5.851, 6.659, 8.757], [0.836, 10.291, 8.757], [-1.17, 7.385, 8.757], [4.346, 9.928, 8.757], [-0.669, 13.56, 8.757], [-2.674, 10.654, 8.757], [2.842, 13.197, 8.757], [-2.173, 16.829, 8.757], [-4.179, 13.923, 8.757], [1.337, 16.466, 8.757], [3.845, 3.753, 8.757], [-5.683, 17.192, 8.757], [-0.167, 19.735, 8.757], [2.173, 4.964, 7.148], [0.167, 2.058, 7.148], [5.683, 4.601, 7.148], [0.669, 8.233, 7.148], [-1.337, 5.327, 7.148], [4.179, 7.87, 7.148], [-0.836, 11.502, 7.148], [-2.842, 8.596, 7.148], [2.674, 11.139, 7.148], [-2.34, 14.771, 7.148], [-4.346, 11.865, 7.148], [1.17, 14.408, 7.148], [-3.845, 18.04, 7.148], [-5.851, 15.134, 7.148], [-0.334, 17.677, 7.148]]}}, {"contact_thickness": "2 layers", "contact_strains": [0.0177, -0.0435], "area_A2": 163.93, "weight": 0.596, "values": {"electron_barrier_eV": 0.623, "hole_barrier_eV": 0.601, "work_function_of_slab_underside_eV": 4.823, "work_function_of_bare_top_face_eV": 5.229, "vacuum_level_change_on_adding_sheet_eV": -0.074, "rigid_work_of_separation_J_per_m2": 0.29, "spacing_between_outer_planes_A": 3.433}, "largest_force_eV_per_A": 0.021, "structure_from_learned_potential": {"cell_A": [[7.522, 5.448, 0.0], [-7.522, 16.345, 0.0], [0.0, 0.0, 33.614]], "symbols": ["Zr", "Zr", "Se", "Se", "Se", "Se", "Se", "Se", "Zr", "Zr", "Se", "Se", "Se", "Se", "Se", "Se", "Zr", "Zr", "Se", "Se", "Se", "Se", "Se", "Se", "Zr", "Zr", "Se", "Se", "Se", "Se", "Se", "Se", "Zr", "Zr", "Se", "Se", "Se", "Se", "Se", "Se", "Zr", "Zr", "Se", "Se", "Se", "Se", "Se", "Se", "Zr", "Zr", "Se", "Se", "Se", "Se", "Se", "Se", "Zr", "Zr", "Se", "Se", "Se", "Se", "Se", "Se", "Se", "Se", "Se", "Se", "Se", "Se", "Se", "Se", "Se", "Se", "Se", "Se", "Se", "Se", "Se", "Se", "Ta", "Ta", "Ta", "Ta", "Ta", "Ta", "Ta", "Ta", "Ta", "Ta", "Ta", "Ta", "Ta", "Ta", "Ta", "Ta", "Se", "Se", "Se", "Se", "Se", "Se", "Se", "Se", "Se", "Se", "Se", "Se", "Se", "Se", "Se", "Se", "Se", "Se", "Se", "Se", "Se", "Se", "Se", "Se", "Se", "Se", "Se", "Se", "Se", "Se", "Se", "Se", "Ta", "Ta", "Ta", "Ta", "Ta", "Ta", "Ta", "Ta", "Ta", "Ta", "Ta", "Ta", "Ta", "Ta", "Ta", "Ta", "Se", "Se", "Se", "Se", "Se", "Se", "Se", "Se", "Se", "Se", "Se", "Se", "Se", "Se", "Se", "Se"], "positions_A": [[-0.956, 18.731, 24.97], [0.919, 21.452, 22.003], [-0.95, 20.305, 20.324], [0.924, 19.895, 26.614], [-0.975, 22.642, 20.394], [0.924, 23.0, 26.591], [-0.957, 21.453, 23.98], [0.926, 24.181, 22.976], [-0.956, 24.181, 24.967], [0.926, 26.904, 21.993], [-0.948, 25.747, 20.334], [0.922, 25.344, 26.612], [-0.959, 28.088, 20.369], [0.926, 28.448, 26.588], [-0.954, 26.903, 23.97], [0.928, 29.63, 22.972], [2.806, 7.836, 24.966], [4.683, 10.562, 21.993], [2.808, 9.386, 20.358], [4.684, 9.001, 26.611], [2.793, 11.726, 20.341], [4.689, 12.102, 26.588], [2.806, 10.561, 23.971], [4.686, 13.287, 22.974], [2.807, 13.283, 24.967], [4.684, 16.016, 22.004], [2.817, 14.853, 20.36], [4.686, 14.446, 26.611], [2.794, 17.191, 20.367], [4.688, 17.551, 26.591], [2.805, 16.008, 23.98], [4.689, 18.737, 22.978], [2.806, 18.732, 24.969], [4.683, 21.456, 21.995], [2.821, 20.291, 20.344], [4.686, 19.895, 26.613], [2.772, 22.63, 20.368], [4.685, 22.999, 26.593], [2.807, 21.454, 23.976], [4.687, 24.179, 22.976], [2.805, 24.179, 24.968], [4.681, 26.899, 22.001], [2.814, 25.726, 20.347], [4.683, 25.343, 26.614], [2.808, 28.066, 20.346], [4.686, 28.45, 26.591], [2.803, 26.903, 23.976], [4.686, 29.631, 22.974], [6.568, 13.282, 24.964], [8.443, 16.01, 21.994], [6.56, 14.836, 20.359], [8.445, 14.447, 26.61], [6.555, 17.176, 20.345], [8.45, 17.551, 26.592], [6.57, 16.008, 23.976], [8.45, 18.736, 22.974], [6.569, 18.732, 24.968], [8.443, 21.463, 22.002], [6.593, 20.285, 20.351], [8.448, 19.895, 26.613], [6.545, 22.624, 20.353], [8.448, 23.0, 26.593], [6.564, 21.455, 23.977], [8.446, 24.183, 22.977], [0.091, 0.061, 17.018], [1.002, 3.348, 16.954], [-1.339, 5.753, 16.759], [-3.678, 8.225, 17.033], [4.306, 4.496, 16.773], [1.944, 6.838, 16.711], [-0.337, 9.307, 16.769], [-2.764, 11.515, 16.957], [-5.099, 13.924, 16.77], [5.286, 7.81, 16.965], [3.021, 10.25, 16.786], [0.542, 12.662, 16.778], [-1.816, 15.004, 16.711], [-4.096, 17.481, 16.777], [1.522, 15.983, 16.961], [-0.742, 18.426, 16.802], [1.347, 1.398, 15.2], [2.154, 4.728, 15.21], [-0.19, 7.368, 15.224], [-2.424, 9.564, 15.205], [5.857, 6.004, 15.172], [3.624, 8.205, 15.13], [1.266, 10.88, 15.18], [-1.611, 12.893, 15.213], [-3.95, 15.539, 15.231], [-0.84, 3.591, 15.163], [4.269, 11.993, 15.202], [2.096, 14.175, 15.176], [-0.142, 16.379, 15.133], [-2.493, 19.052, 15.185], [-4.604, 11.764, 15.165], [0.509, 20.159, 15.206], [-0.398, 1.905, 13.352], [0.425, 5.333, 13.566], [-1.859, 7.772, 13.402], [-4.165, 10.078, 13.353], [3.78, 6.277, 13.592], [1.484, 8.769, 13.663], [-0.878, 11.105, 13.629], [-3.34, 13.504, 13.571], [-5.618, 15.941, 13.406], [4.774, 9.825, 13.598], [2.425, 12.234, 13.424], [0.016, 14.448, 13.6], [-2.279, 16.94, 13.668], [2.89, 2.936, 13.627], [1.011, 17.996, 13.601], [-1.335, 20.404, 13.425], [0.0, 0.0, 10.312], [0.94, 3.405, 10.312], [-1.41, 5.789, 10.312], [-3.761, 8.172, 10.312], [4.231, 4.427, 10.312], [1.88, 6.81, 10.312], [-0.47, 9.194, 10.312], [-2.821, 11.578, 10.312], [-5.172, 13.961, 10.312], [5.172, 7.832, 10.312], [2.821, 10.216, 10.312], [0.47, 12.599, 10.312], [-1.88, 14.983, 10.312], [-4.231, 17.366, 10.312], [1.41, 16.004, 10.312], [-0.94, 18.388, 10.312], [1.41, 1.476, 8.658], [2.351, 4.881, 8.658], [0.0, 7.264, 8.658], [-2.351, 9.648, 8.658], [5.642, 5.902, 8.658], [3.291, 8.286, 8.658], [0.94, 10.67, 8.658], [-1.41, 13.053, 8.658], [-3.761, 15.437, 8.658], [-0.94, 3.859, 8.658], [4.231, 11.691, 8.658], [1.88, 14.075, 8.658], [-0.47, 16.458, 8.658], [-2.821, 18.842, 8.658], [-4.701, 12.032, 8.658], [0.47, 19.863, 8.658], [-0.47, 1.93, 7.0], [0.47, 5.335, 7.0], [-1.88, 7.718, 7.0], [-4.231, 10.102, 7.0], [3.761, 6.356, 7.0], [1.41, 8.74, 7.0], [-0.94, 11.124, 7.0], [-3.291, 13.507, 7.0], [-5.642, 15.891, 7.0], [4.701, 9.762, 7.0], [2.351, 12.145, 7.0], [0.0, 14.529, 7.0], [-2.351, 16.912, 7.0], [2.821, 2.951, 7.0], [0.94, 17.934, 7.0], [-1.41, 20.318, 7.0]]}, "structure_after_dft": {"cell_A": [[7.522, 5.448, 0.0], [-7.522, 16.345, 0.0], [0.0, 0.0, 33.614]], "symbols": ["Zr", "Zr", "Se", "Se", "Se", "Se", "Se", "Se", "Zr", "Zr", "Se", "Se", "Se", "Se", "Se", "Se", "Zr", "Zr", "Se", "Se", "Se", "Se", "Se", "Se", "Zr", "Zr", "Se", "Se", "Se", "Se", "Se", "Se", "Zr", "Zr", "Se", "Se", "Se", "Se", "Se", "Se", "Zr", "Zr", "Se", "Se", "Se", "Se", "Se", "Se", "Zr", "Zr", "Se", "Se", "Se", "Se", "Se", "Se", "Zr", "Zr", "Se", "Se", "Se", "Se", "Se", "Se", "Se", "Se", "Se", "Se", "Se", "Se", "Se", "Se", "Se", "Se", "Se", "Se", "Se", "Se", "Se", "Se", "Ta", "Ta", "Ta", "Ta", "Ta", "Ta", "Ta", "Ta", "Ta", "Ta", "Ta", "Ta", "Ta", "Ta", "Ta", "Ta", "Se", "Se", "Se", "Se", "Se", "Se", "Se", "Se", "Se", "Se", "Se", "Se", "Se", "Se", "Se", "Se", "Se", "Se", "Se", "Se", "Se", "Se", "Se", "Se", "Se", "Se", "Se", "Se", "Se", "Se", "Se", "Se", "Ta", "Ta", "Ta", "Ta", "Ta", "Ta", "Ta", "Ta", "Ta", "Ta", "Ta", "Ta", "Ta", "Ta", "Ta", "Ta", "Se", "Se", "Se", "Se", "Se", "Se", "Se", "Se", "Se", "Se", "Se", "Se", "Se", "Se", "Se", "Se"], "positions_A": [[-0.979, 18.737, 24.854], [0.9, 21.451, 21.909], [-0.974, 20.304, 20.236], [0.903, 19.912, 26.484], [-0.983, 22.651, 20.324], [0.899, 23.015, 26.474], [-0.98, 21.458, 23.892], [0.903, 24.186, 22.859], [-0.98, 24.188, 24.841], [0.905, 26.906, 21.886], [-0.984, 25.753, 20.23], [0.9, 25.363, 26.474], [-0.962, 28.103, 20.275], [0.903, 28.46, 26.466], [-0.979, 26.908, 23.868], [0.903, 29.633, 22.851], [2.783, 7.844, 24.836], [4.664, 10.568, 21.881], [2.766, 9.373, 20.28], [4.661, 9.018, 26.469], [2.784, 11.723, 20.224], [4.668, 12.111, 26.467], [2.785, 10.568, 23.87], [4.66, 13.29, 22.853], [2.784, 13.287, 24.842], [4.66, 16.026, 21.906], [2.771, 14.842, 20.309], [4.667, 14.459, 26.471], [2.777, 17.19, 20.263], [4.666, 17.562, 26.479], [2.783, 16.016, 23.894], [4.662, 18.741, 22.865], [2.783, 18.738, 24.853], [4.661, 21.462, 21.905], [2.796, 20.293, 20.266], [4.667, 19.91, 26.482], [2.758, 22.642, 20.295], [4.659, 23.014, 26.481], [2.783, 21.462, 23.892], [4.667, 24.183, 22.864], [2.782, 24.187, 24.846], [4.664, 26.898, 21.906], [2.789, 25.725, 20.261], [4.66, 25.362, 26.479], [2.807, 28.074, 20.264], [4.661, 28.463, 26.469], [2.778, 26.91, 23.88], [4.664, 29.635, 22.854], [6.544, 13.287, 24.835], [8.42, 16.016, 21.891], [6.515, 14.84, 20.283], [8.424, 14.463, 26.466], [6.547, 17.189, 20.255], [8.428, 17.56, 26.475], [6.547, 16.015, 23.882], [8.424, 18.739, 22.86], [6.546, 18.736, 24.848], [8.422, 21.475, 21.913], [6.562, 20.282, 20.291], [8.429, 19.908, 26.476], [6.528, 22.63, 20.262], [8.424, 23.012, 26.483], [6.54, 21.462, 23.893], [8.422, 24.187, 22.866], [0.17, 0.039, 17.048], [1.057, 3.346, 16.957], [-1.284, 5.744, 16.71], [-3.597, 8.208, 17.058], [4.37, 4.508, 16.76], [2.003, 6.826, 16.717], [-0.299, 9.3, 16.742], [-2.709, 11.518, 16.962], [-5.048, 13.914, 16.717], [5.331, 7.818, 16.958], [3.056, 10.257, 16.786], [0.608, 12.679, 16.761], [-1.758, 14.996, 16.716], [-4.061, 17.47, 16.741], [1.565, 15.991, 16.955], [-0.706, 18.431, 16.796], [1.331, 1.399, 15.162], [2.23, 4.708, 15.213], [-0.064, 7.368, 15.212], [-2.434, 9.57, 15.167], [5.963, 6.006, 15.183], [3.6, 8.209, 15.134], [1.296, 10.873, 15.172], [-1.535, 12.876, 15.218], [-3.826, 15.532, 15.213], [-0.791, 3.572, 15.15], [4.317, 12.014, 15.192], [2.202, 14.178, 15.185], [-0.16, 16.387, 15.133], [-2.464, 19.041, 15.177], [-4.552, 11.746, 15.15], [0.556, 20.181, 15.19], [-0.385, 1.916, 13.306], [0.493, 5.317, 13.562], [-1.802, 7.76, 13.404], [-4.146, 10.089, 13.308], [3.837, 6.277, 13.607], [1.526, 8.765, 13.636], [-0.839, 11.079, 13.622], [-3.269, 13.488, 13.561], [-5.563, 15.93, 13.403], [4.815, 9.824, 13.62], [2.462, 12.223, 13.415], [0.074, 14.449, 13.612], [-2.238, 16.936, 13.639], [2.925, 2.908, 13.62], [1.054, 17.996, 13.616], [-1.3, 20.393, 13.418], [0.0, 0.0, 10.47], [0.94, 3.405, 10.47], [-1.41, 5.789, 10.47], [-3.761, 8.172, 10.47], [4.231, 4.427, 10.47], [1.88, 6.81, 10.47], [-0.47, 9.194, 10.47], [-2.821, 11.578, 10.47], [-5.172, 13.961, 10.47], [5.172, 7.832, 10.47], [2.821, 10.216, 10.47], [0.47, 12.599, 10.47], [-1.88, 14.983, 10.47], [-4.231, 17.366, 10.47], [1.41, 16.004, 10.47], [-0.94, 18.388, 10.47], [1.41, 1.476, 8.819], [2.351, 4.881, 8.819], [0.0, 7.264, 8.819], [-2.351, 9.648, 8.819], [5.642, 5.902, 8.819], [3.291, 8.286, 8.819], [0.94, 10.67, 8.819], [-1.41, 13.053, 8.819], [-3.761, 15.437, 8.819], [-0.94, 3.859, 8.819], [4.231, 11.691, 8.819], [1.88, 14.075, 8.819], [-0.47, 16.458, 8.819], [-2.821, 18.842, 8.819], [-4.701, 12.032, 8.819], [0.47, 19.863, 8.819], [-0.47, 1.93, 7.158], [0.47, 5.335, 7.158], [-1.88, 7.718, 7.158], [-4.231, 10.102, 7.158], [3.761, 6.356, 7.158], [1.41, 8.74, 7.158], [-0.94, 11.124, 7.158], [-3.291, 13.507, 7.158], [-5.642, 15.891, 7.158], [4.701, 9.762, 7.158], [2.351, 12.145, 7.158], [0.0, 14.529, 7.158], [-2.351, 16.912, 7.158], [2.821, 2.951, 7.158], [0.94, 17.934, 7.158], [-1.41, 20.318, 7.158]]}}], "notes_on_the_results": {"notes": ["in the first cell, the contact's top layer has distorted, by up to 0.37 Å, as in a charge density wave that fits this cell or by the sheet's pull, while the slab's bottom was held flat, so the barriers include any change that this makes in the contact", "in the second cell, the contact's top layer has distorted, by up to 0.31 Å, as in a charge density wave that fits this cell or by the sheet's pull, while the slab's bottom was held flat, so the barriers include any change that this makes in the contact"]}, "run_times": ["starting structure from the learned potential PET-MAD, 2 runs (154 to 160 atoms): 103 to 119 s each on 16 vCPUs (AMD EPYC).", "r²SCAN+rVV10 relaxation in our DFT code, 2 runs (154 to 160 atoms): 3,599 to 5,779 s each on 60 vCPUs (Intel Xeon).", "r²SCAN+rVV10 single point in our DFT code, 2 runs (154 to 160 atoms): 415 to 469 s each on 60 vCPUs (Intel Xeon).", "r²SCAN+rVV10 single points on the whole and its two parts in our DFT code, 2 runs (154 to 160 atoms): 669 to 676 s each on 60 vCPUs (AMD EPYC, Intel Xeon).", "single point in r²SCAN+rVV10, in our DFT code, 2 runs (90 to 96 atoms): 279 to 470 s each on 16 vCPUs (Intel Xeon)."]}